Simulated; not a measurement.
{"formula": "Cs(C2HO4)(C2H2O4)·2H2O", "space_group": "P-1", "property": "electric field gradients and quadrupole couplings", "method": {"name": "r²SCAN+rVV10", "program": "dft", "known_error": "In our tests on 74 crystals, 83 quadrupole couplings of various elements lay typically 10% from the measured ones, and within 25% four times in five, though small ones can be far off."}, "notes": ["The gradients are for atoms at rest. Vzz is the tensor's principal value of largest size. A coupling is the size of eQVzz/h, for the isotope's tabulated quadrupole moment Q (Stone, IAEA, INDC(NDS)-0833, 2021). A site's number counts its element's sites in the structure's order.", "Our tests had no ²H. Where water or a CH₃, NH₃ or NH₄ group turns, a measured coupling is an average, and can be far smaller.", "The remaining notes are on the crystal's structure and ground state.", "The gap in r²SCAN+rVV10 is typically 20 to 30% too narrow, by our tests."], "caution": "Some of these results are doubtful; see the notes after them.", "structure": {"cell": {"a": 5.985, "b": 7.366, "c": 10.593, "alpha": 95.98, "beta": 99.09, "gamma": 92.56}, "sites": [["Cs", "2i", 0.1682, 0.1547, 0.2831], ["H", "2i", 0.0787, 0.3109, 0.9206], ["H", "2i", 0.1483, 0.7943, 0.0673], ["H", "2i", 0.159, 0.6533, 0.2477], ["H", "2i", 0.2469, 0.213, 0.616], ["H", "2i", 0.273, 0.0015, 0.5799], ["H", "2i", 0.3291, 0.575, 0.7696], ["H", "2i", 0.3606, 0.0808, 0.765], ["C", "2i", 0.2577, 0.6825, 0.4342], ["C", "2i", 0.2762, 0.5755, 0.5537], ["C", "2i", 0.4102, 0.994, 0.9391], ["C", "2i", 0.4963, 0.4505, 0.0603], ["O", "2i", 0.0658, 0.7404, 0.1281], ["O", "2i", 0.193, 0.5799, 0.3254], ["O", "2i", 0.228, 0.9094, 0.9324], ["O", "2i", 0.2264, 0.0912, 0.6445], ["O", "2i", 0.2577, 0.4057, 0.5352], ["O", "2i", 0.3019, 0.8475, 0.4451], ["O", "2i", 0.3107, 0.6754, 0.66], ["O", "2i", 0.3295, 0.5026, 0.8512], ["O", "2i", 0.3394, 0.3409, 0.0656], ["O", "2i", 0.4795, 0.0811, 0.851]], "relaxed_in": "r²SCAN+rVV10", "starting_structure": "a measured one from the Crystallography Open Database"}, "values": {"sites": {"Cs": {"Vzz_1e21_V_per_m2": -6.05, "asymmetry": 0.42, "isotope": "133Cs", "quadrupole_coupling_size_MHz": 0.501, "highest_NQR_line_MHz": 0.105}, "H1": {"Vzz_1e21_V_per_m2": 3.8, "asymmetry": 0.11, "isotope": "2H", "quadrupole_coupling_size_MHz": 0.262, "highest_NQR_line_MHz": 0.204}, "H2": {"Vzz_1e21_V_per_m2": 3.6, "asymmetry": 0.12, "isotope": "2H", "quadrupole_coupling_size_MHz": 0.249, "highest_NQR_line_MHz": 0.194}, "H3": {"Vzz_1e21_V_per_m2": 1.88, "asymmetry": 0.11, "isotope": "2H", "quadrupole_coupling_size_MHz": 0.13, "highest_NQR_line_MHz": 0.101}, "H4": {"Vzz_1e21_V_per_m2": 3.24, "asymmetry": 0.12, "isotope": "2H", "quadrupole_coupling_size_MHz": 0.224, "highest_NQR_line_MHz": 0.175}, "H5": {"Vzz_1e21_V_per_m2": 3.32, "asymmetry": 0.12, "isotope": "2H", "quadrupole_coupling_size_MHz": 0.23, "highest_NQR_line_MHz": 0.179}, "H6": {"Vzz_1e21_V_per_m2": 1.26, "asymmetry": 0.17, "isotope": "2H", "quadrupole_coupling_size_MHz": 0.087, "highest_NQR_line_MHz": 0.069}, "H7": {"Vzz_1e21_V_per_m2": 1.23, "asymmetry": 0.11, "isotope": "2H", "quadrupole_coupling_size_MHz": 0.085, "highest_NQR_line_MHz": 0.066}, "C1": {"Vzz_1e21_V_per_m2": 3.86, "asymmetry": 0.7}, "C2": {"Vzz_1e21_V_per_m2": 3.51, "asymmetry": 0.15}, "C3": {"Vzz_1e21_V_per_m2": 3.64, "asymmetry": 0.58}, "C4": {"Vzz_1e21_V_per_m2": 3.58, "asymmetry": 0.56}, "O1": {"Vzz_1e21_V_per_m2": -14.5, "asymmetry": 0.68, "Vzz_axis": "at 88° to the line to its nearest atom, an H", "isotope": "17O", "quadrupole_coupling_size_MHz": 8.96, "highest_NQR_line_MHz": 2.5}, "O2": {"Vzz_1e21_V_per_m2": 12.2, "asymmetry": 0.16, "Vzz_axis": "at 44° to the line to its nearest atom, an H", "isotope": "17O", "quadrupole_coupling_size_MHz": 7.55, "highest_NQR_line_MHz": 2.25}, "O3": {"Vzz_1e21_V_per_m2": -14.2, "asymmetry": 0.12, "Vzz_axis": "at 88° to its shortest bond (to C)", "isotope": "17O", "quadrupole_coupling_size_MHz": 8.79, "highest_NQR_line_MHz": 2.63}, "O4": {"Vzz_1e21_V_per_m2": -12.5, "asymmetry": 0.81, "Vzz_axis": "at 83° to the line to its nearest atom, an H", "isotope": "17O", "quadrupole_coupling_size_MHz": 7.72, "highest_NQR_line_MHz": 2.11}, "O5": {"Vzz_1e21_V_per_m2": -13.8, "asymmetry": 0.37, "Vzz_axis": "at 88° to its shortest bond (to C)", "isotope": "17O", "quadrupole_coupling_size_MHz": 8.53, "highest_NQR_line_MHz": 2.5}, "O6": {"Vzz_1e21_V_per_m2": -14.3, "asymmetry": 0.13, "Vzz_axis": "at 88° to its shortest bond (to C)", "isotope": "17O", "quadrupole_coupling_size_MHz": 8.82, "highest_NQR_line_MHz": 2.64}, "O7": {"Vzz_1e21_V_per_m2": -11.3, "asymmetry": 0.69, "Vzz_axis": "at 84° to its shortest bond (to C)", "isotope": "17O", "quadrupole_coupling_size_MHz": 7.0, "highest_NQR_line_MHz": 1.95}, "O8": {"Vzz_1e21_V_per_m2": 11.4, "asymmetry": 0.22, "Vzz_axis": "at 48° to the line to its nearest atom, an H", "isotope": "17O", "quadrupole_coupling_size_MHz": 7.07, "highest_NQR_line_MHz": 2.1}, "O9": {"Vzz_1e21_V_per_m2": -14.4, "asymmetry": 0.1, "Vzz_axis": "at 89° to its shortest bond (to C)", "isotope": "17O", "quadrupole_coupling_size_MHz": 8.94, "highest_NQR_line_MHz": 2.68}, "O10": {"Vzz_1e21_V_per_m2": 11.8, "asymmetry": 0.2, "Vzz_axis": "at 47° to the line to its nearest atom, an H", "isotope": "17O", "quadrupole_coupling_size_MHz": 7.29, "highest_NQR_line_MHz": 2.17}}}, "ground_state": {"method": "r²SCAN+rVV10", "program": "dft", "energy_above_hull_meV_per_atom": 53, "magnetic_order": "none"}, "notes_on_the_results": {"notes": ["By Löwdin's projections, O1's p orbital along the axis of Vzz holds 1.94 electrons, and the two across it 1.55 each on average; O6's p orbital along the axis of Vzz holds 1.80 electrons, and the two across it 1.47 each on average; O9's p orbital along the axis of Vzz holds 1.81 electrons, and the two across it 1.47 each on average. These counts move charge from anions to cations, so they compare only between sites with like neighbours, and to about 0.03 electron. In our tests such counts followed large changes of a gradient, but not always those of about 10%.", "Where the asymmetry is near 1, Vzz's sign and axis say little.", "The remaining notes are on the crystal's structure and ground state.", "Its volume ends 7% smaller than in the measured structure from which it began."]}, "run_times": {"this_property": ["r²SCAN+rVV10 single point with electric field gradients (44 atoms, 90 k-points): 17 s on 16 vCPUs (AMD EPYC).", "r²SCAN+rVV10 single point (44 atoms, 90 k-points): 29 s on 16 vCPUs (AMD EPYC).", "Together these used 12 vCPU-minutes."]}}